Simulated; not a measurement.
{"formula": "Tl3PS4", "space_group": "Pnma", "property": "relaxed structure and ground state", "method": {"name": "BEEF-vdW", "program": "VASP 6.6.1", "in_general": "The crystal is relaxed with density functional theory in VASP, a plane-wave PAW code, using BEEF-vdW, a nonlocal van der Waals functional that was trained on molecules, solids and surfaces, with spin. DFT starts from a learned potential's guess (PET-MAD or PET-OMat) where that lies near the starting structure, and from the starting structure too where the guess goes far. A few collinear magnetic orders are tried wherever a moment survives, and the relaxation keeps the starting symmetry unless such an order lowers it. All this is at 0 K, for perfectly ordered crystals, without zero-point energy, spin–orbit coupling or a Hubbard U. VASP gives the energies, forces and stresses, and our own optimiser moves the atoms and the cell, with the stress corrected for the finite cutoff.", "caveats": ["Spin–orbit coupling, which is left out, may narrow this gap. In our tests on 202 insulators with thallium, pooled over methods from PBE and r²SCAN to hybrids and G₀W₀, it took 0.15 eV off the gap in the median, and up to 1.0."]}, "values": {"volume_Å3_per_atom": 30.68, "density_g_per_cm3": 5.23, "formation_energy_eV_per_atom": -0.484, "band_gap_eV": 2.49, "least_direct_gap_eV": 2.49, "magnetic_order": "none"}, "structure": {"cell": {"a": 9.22, "b": 11.377, "c": 9.361}, "sites": [["Tl", "4c", 0.1016, 0.25, 0.1091], ["Tl", "8d", 0.0645, 0.5567, 0.3016], ["P", "4c", 0.2205, 0.25, 0.5263], ["S", "4c", 0.0158, 0.25, 0.4393], ["S", "4c", 0.1967, 0.25, 0.7478], ["S", "8d", 0.1674, 0.6013, 0.9674]], "relaxed_in": "BEEF-vdW", "starting_structure": "a measured one from the Crystallography Open Database", "before_relaxation": {"space_group": "Pnma", "cell": {"a": 8.733, "b": 10.849, "c": 8.959}, "sites": [["Tl", "4c", 0.1219, 0.25, 0.1115], ["Tl", "8d", 0.0551, 0.5488, 0.3029], ["P", "4c", 0.224, 0.25, 0.527], ["S", "4c", 0.011, 0.25, 0.438], ["S", "4c", 0.202, 0.25, 0.755], ["S", "8d", 0.16, 0.5964, 0.965]]}}, "measured": ["Measured at an unlisted temperature: a = 8.733 Å, b = 10.849 Å and c = 8.959 Å (Bulletin de la Societe Chimique de France, page 429, 1981; COD 1530880). The relaxed volume is 15.7% larger. In the measured cell, the relaxed fractional coordinates put every atom within 0.18 Å of its measured place."], "notes_on_the_results": {"notes": ["Relaxed Tl₃PS₄: space group Pnma, 32 atoms in the primitive cell, 30.68 Å³ per atom, 5.23 g/cm³", "Neighbours: Tl1 has 4 S (2 at 3.09, 1 at 3.19 and 1 at 3.49 Å) [TlS₄, with angles of 66, 89, 91 and 180°; 1 more S at 3.85 Å]. Tl2 has 7 S at 3.15 to 3.76 Å [1 more S at 4.28 Å]. P has 4 S (3 at 2.06 and 1 at 2.08 Å). S1 has 1 P at 2.06 Å and 6 Tl at 3.19 to 3.85 Å. S2 has 1 P at 2.08 Å and 5 Tl (2 at 3.15, 2 at 3.29 and 1 at 3.49 Å). S3 has 1 P at 2.06 Å and 4 Tl at 3.09 to 3.76 Å. The shortest Tl–P distance is 3.74 Å and Tl–Tl 3.94 Å.", "Formation energy: −0.484 eV per atom, from hcp Tl (space group P6_3/mmc), black P (space group Cmce; measured enthalpies usually start from red P or else from white P, which lies higher) and orthorhombic S₈ (space group Fddd).", "Magnetism: no moments survive from a start with parallel spins.", "Band gap (BEEF-vdW): 2.49 eV, direct, at a point near k = (0.08, 0, 0). The conduction bands are as low at a point near k = (0, 0.17, 0), to within 0.01 eV. Spin–orbit coupling, which is left out, may narrow this gap. In our tests on 202 insulators with thallium, pooled over methods from PBE and r²SCAN to hybrids and G₀W₀, it took 0.15 eV off the gap in the median, and up to 1.0. Here k is in the reciprocal axes of the conventional cell."]}, "run_times": {"this_calculation": ["The learned potential PET-MAD, first guess at the structure, which DFT may not use (32 atoms): 10 s on 4 vCPUs (Intel Xeon).", "VASP, BEEF-vdW single point (32 atoms, 8 k-points, spin-polarised, light settings): 4.1 min on 32 vCPUs (AMD EPYC).", "The learned potential PET-OMat, finite-difference Hessian to precondition DFT's relaxation, 2 runs (32 atoms): 10 to 11 s each on 4 vCPUs (Intel Xeon).", "VASP, BEEF-vdW relaxation, 2 runs (32 atoms): 14 min (8 k-points, 5 steps) and 16 min (24 k-points, 3 steps) on 32 vCPUs (AMD EPYC).", "VASP, BEEF-vdW single point with band energies (32 atoms, 18 k-points, bands at 75 k-points): 30 min on 32 vCPUs (Intel Xeon).", "Together these used 34 vCPU-hours."]}}